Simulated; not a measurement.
{"formula": "Bi12TiO20", "space_group": "I23", "property": "relaxed structure and ground state", "method": {"name": "AM05", "program": "VASP 6.6.1", "in_general": "The crystal is relaxed with density functional theory in VASP, a plane-wave PAW code, using AM05, a GGA functional, with spin. DFT starts from a learned potential's guess (PET-MAD or PET-OMat) where that lies near the starting structure, and from the starting structure too where the guess goes far. A few collinear magnetic orders are tried wherever a moment survives, and the relaxation keeps the starting symmetry unless such an order lowers it. All this is at 0 K, for perfectly ordered crystals, without zero-point energy, spin–orbit coupling, a Hubbard U or long-range dispersion forces. VASP gives the energies, forces and stresses, and our own optimiser moves the atoms and the cell, with the stress corrected for the finite cutoff.", "caveats": ["Spin–orbit coupling, which is left out, may narrow this gap. In our tests on 266 insulators with bismuth, pooled over methods from PBE and r²SCAN to hybrids and G₀W₀, it took 0.45 eV off the gap in the median, and up to 1.7."]}, "structure": {"cell": {"a": 10.203}, "sites": [["Bi", "24f", 0.0155, 0.1771, 0.3188], ["Ti", "2a", 0, 0, 0], ["O", "8c", 0.1943, 0.1943, 0.1943], ["O", "8c", 0.3967, 0.3967, 0.3967], ["O", "24f", 0.0107, 0.3682, 0.7489]], "relaxed_in": "AM05", "starting_structure": "a calculated one from the Materials Project", "before_relaxation": {"space_group": "I23", "cell": {"a": 10.18}, "sites": [["Bi", "24f", 0.0148, 0.1766, 0.3195], ["Ti", "2a", 0, 0, 0], ["O", "8c", 0.1941, 0.1941, 0.1941], ["O", "8c", 0.3961, 0.3961, 0.3961], ["O", "24f", 0.0114, 0.3679, 0.7515]]}}, "values": {"volume_Å3_per_atom": 16.09, "density_g_per_cm3": 8.99, "band_gap_eV": 2.41, "least_direct_gap_eV": 2.81, "magnetic_order": "none"}, "notes_on_the_results": {"notes": ["Relaxed Bi₁₂TiO₂₀: space group I23, 33 atoms in the primitive cell, 16.09 Å³ per atom, 8.99 g/cm³", "Neighbours: Bi has 5 O (3 at 2.09 to 2.23 and 2 at 2.58 to 2.62 Å) [1 more O at 3.11 Å]. Ti has 4 O at 1.83 Å [TiO₄ tetrahedron]. O1 has 3 Bi at 2.23 Å. O2 has 1 Ti at 1.83 Å and 3 Bi at 2.62 Å. O3 has 3 Bi (1 at 2.09, 1 at 2.23 and 1 at 2.58 Å, the nearest two 119° apart). The shortest Bi–Bi distance is 3.63 Å and Bi–Ti 3.72 Å.", "Elemental O couldn't be calculated in AM05, so there is no formation energy.", "Magnetism: no moments survive from a start with parallel spins.", "Band gap (AM05): 2.41 eV, indirect, from Γ to H. The least direct gap is 2.81 eV, at a point near k = (0.6, 0, 0). Spin–orbit coupling, which is left out, may narrow this gap. In our tests on 266 insulators with bismuth, pooled over methods from PBE and r²SCAN to hybrids and G₀W₀, it took 0.45 eV off the gap in the median, and up to 1.7. Here k is in the reciprocal axes of the conventional cell."]}, "run_times": {"this_calculation": ["The learned potential PET-MAD, first guess at the structure, which DFT may not use (33 atoms): 13 s on 4 vCPUs (AMD EPYC).", "VASP, AM05 single point (33 atoms, 2×2×2 k-mesh, spin-polarised, light settings): 1.8 min on 32 vCPUs (AMD EPYC).", "The learned potential PET-OMat, finite-difference Hessian to precondition DFT's relaxation, 2 runs (33 atoms): 5 s each on 4 vCPUs (AMD EPYC).", "VASP, AM05 relaxation, 2 runs (33 atoms): 2.5 min (2×2×2 k-mesh, 4 steps) and 4.0 min (32 k-points, 3 steps) on 32 vCPUs (AMD EPYC).", "VASP, AM05 single point with band energies (33 atoms, 3×3×3 k-mesh, bands at 62 k-points): 16 min on 32 vCPUs (AMD EPYC).", "Together these used 13 vCPU-hours."]}}